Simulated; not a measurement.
{"property": "adsorption energy", "adsorbate": "InCp", "adsorbate_name": "(cyclopentadienyl)indium", "adsorbate_formula": "C5H5In", "surface": "bare Cu(111)", "series": ["Adsorption of compounds of In on bare Cu(111), changing the ligands", "Adsorption of InCp on the metals, nitrides and oxides that meet in selective deposition, changing the surface"], "definition": "The energy of the slab with one adsorbate, less those of the relaxed clean slab and the free adsorbate, so that a negative one means binding. It has no zero-point, thermal or spin–orbit term.", "method": "Plane-wave PAW DFT, with a dipole correction and Gaussian smearing of 0.2 eV, extrapolated to none. r²SCAN+rVV10 relaxed the slabs at a cutoff of 570 eV with a shifted 2×2 mesh, and their energies are single points with a shifted 4×4 mesh. rev-vdW-DF2 and vdW-DF2 each relaxed the lowest structure and its references again, with no search of its own (so a looser form may be lower in it) and with the slab scaled to its own lattice, at 510 eV (570 for vdW-DF2). The free adsorbate is in a box, at Γ with 0.01 eV of smearing, relaxed from a conformer that the learned potential OrbMol chose. The DFT code's cutoffs are the middle of a smooth edge, and its single points have its search for lower electronic states. The slab's runs have no spin.", "slab": "The slab was cut from the bulk crystal, with 4 atomic layers. The lowest 2 are held at the bulk's places. Its cell has 64 Cu, and one adsorbate on one side, which is 1.14 per nm².", "search": "The learned potential PET-MAD with D3 and another learned potential proposed poses from 240 starts and 48 further moves. DFT took a few steps in 14 trials, and went on to relax 4. The search was for the whole molecule, and didn't look for its reactions, whose products may lie much lower. A further search with PET-MAD, from 80 more starts, let the molecule's ligands slip on its metal, and DFT's trials include its best whole poses. Starts were put in contact, so a barrier may lie between the gas and a structure here.", "known_errors": "Against 16 measured energies of NH₃ and small organic molecules on Cu, Ag, Au and Pt, r²SCAN+rVV10 failed our check. It missed them by 0.22 eV on average (31% of their mean), always binding too strongly, and changes between like cases by 0.22 eV (42%). The other methods' errors in the energies were 11% in rev-vdW-DF2, 34% in vdW-DF2 and 55% in RPBE (4 cases). None of those adsorbates had In. Against the RPA on its own structures, on Cu, Ru, Mo and TiN, r²SCAN+rVV10 bound molecules more strongly by 0.42 eV on average (44%, in 38 cases), and atoms and radicals by 0.45 eV (12%, in 17). rev-vdW-DF2 did so by 21% and 13%. In 70 random cases, two searches that were at least as thorough as this one differed by over 0.05 eV in five (by up to 1.2 eV, or about 50%), and in a sixth only one of them found a minimum with the molecule whole. So a lower structure is missed in a few per cent or more. In 25 cases, 1.3 to 2 times the area moved the energy by 0.02 eV on average (1%), and 0.19 at most. On ten metallic faces two more held layers moved CO's and O's energies by 0.06 eV on average (2%), and by 0.13 at most.", "adsorption_energy_eV": {"r²SCAN+rVV10": -1.55, "rev-vdW-DF2": -1.12, "vdW-DF2": -0.52}, "agreement": "The 3 functionals agree on the sign. They span 1.03 eV, or 66% of r²SCAN+rVV10's value.", "log10_of_the_desorption_rate_per_s": {"about": "Only an estimate, which takes the binding energy for the barrier. Its prefactor of 1e16 per second is assumed, and could be off by two or three powers of ten. Each 0.1 eV of error in the energy is about another, and r²SCAN+rVV10 mostly binds too strongly, so the true rate is probably higher, and may lie outside the range. A reaction may come first.", "150 °C": {"r²SCAN+rVV10": -2, "range_over_the_functionals": [-2, 10]}, "300 °C": {"r²SCAN+rVV10": 2, "range_over_the_functionals": [2, 11]}}, "in_r²SCAN+rVV10": {"geometry": {"about": "A bond here is a distance within 0.4 Å of the sum of two covalent radii, or 0.3 Å with H.", "binding": "Its In is bonded to 3 Cu of the surface, in a hollow with no atom of the next layer beneath it.", "bonds_to_the_surface": {"adsorbate In (which had bonds to 5 C) to surface Cu": {"ang": [2.61, 2.61, 2.64], "bond_index_ICOBI": [0.26, 0.25, 0.25]}}, "height_of_its_lowest_In_over_the_outermost_Cu_ang": 2.15, "its_most_changed_bonds_free_and_adsorbed_ang": {"In–C": [[2.609, 2.418], [2.609, 2.492], [2.609, 2.529], [2.609, 2.657]], "C–C": [[1.416, 1.431], [1.416, 1.428], [1.416, 1.413], [1.416, 1.414]]}, "largest_move_in_the_slab_but_for_H_ang": {"Cu": 0.03}, "shortest_distance_to_its_periodic_images_ang": 5.88}, "parts_of_the_energy_eV": {"straining_the_slab": 0.01, "straining_the_adsorbate": 0.09, "between_its_periodic_images_without_the_slab": 0.0, "joining_the_two_in_those_shapes": -1.65}, "rVV10's_term_within_the_whole_eV": -0.44, "bader_charges_e": {"net_on_the_adsorbate's_atoms": 0.34, "at_its_closest_bonds_before_and_after": {"adsorbate In (which had bonds to 5 C)": [0.52, 0.76], "surface Cu": [-0.03, -0.09]}}, "dipole_of_the_free_adsorbate_debye": 0.7, "work_function_clean_and_covered_eV": [4.93, 4.11], "d_band_centre_of_the_clean_site_from_the_fermi_level_eV": {"Cu": -2.6}, "other_relaxed_structures": [{"binding": "Its In is bonded to 3 Cu of the surface, in a hollow with an atom of the next layer beneath it.", "closest_bonds": ["adsorbate In (which had bonds to 5 C) to surface Cu, 2.60 Å", "adsorbate In (which had bonds to 5 C) to surface Cu, 2.61 Å"], "energy_from_the_same_zero_eV": -1.55}], "structure": {"about": "In Å, from the slab's nearest atom, with z along the outward normal.", "cell_ang": [[10.07, 0.0, 0.0], [-5.035, 8.721, 0.0], [0.0, 0.0, 27.0]], "adsorbate": ["In 0.02 1.46 2.16", "C -0.86 0.31 4.24", "C -2.02 0.99 3.80", "C -1.77 2.38 3.86", "C -0.45 2.58 4.34", "C 0.12 1.29 4.57", "H -0.74 -0.76 4.31", "H -2.93 0.53 3.44", "H -2.46 3.16 3.57", "H 0.03 3.52 4.52", "H 1.10 1.09 5.00"], "nearest_atoms_of_the_slab": ["Cu 0.00 0.00 0.00", "Cu 1.28 2.22 0.02", "Cu -1.28 2.22 -0.01", "Cu -2.52 0.03 0.02", "Cu 2.52 0.02 0.03", "Cu 0.00 4.39 0.02", "Cu -2.52 4.39 0.01", "Cu -3.78 2.21 0.01", "Cu -5.03 0.03 0.02", "Cu 1.26 -2.16 0.02"]}}, "as_the_other_functionals_relaxed_it": {"rev-vdW-DF2": {"lattice_longer_by_percent": 1.3, "bond_from_its_In_to_Cu_ang": 2.67}, "vdW-DF2": {"lattice_longer_by_percent": 5.4, "binding": "Its In is bonded to 3 Cu of the surface, in a hollow with an atom of the next layer beneath it.", "bond_from_its_In_to_Cu_ang": 2.87}}, "orbital_levels_from_the_vacuum_eV": {"about": "An empty level within 1.2 eV of the vacuum is left out.", "r²SCAN+rVV10": {"free_adsorbate": {"highest_filled": -5.86}}}, "runs_below": "They are those on the slab with its adsorbate, and any that ran out of memory. The references' had like inputs, and are left out with their warnings. The first steps were stopped after six on purpose, which the DFT code can call a failure.", "run_times": ["relaxations with a learned potential, and not DFT (75 atoms): 22 s on one shared H100.", "search for poses with the learned potential PET-MAD-S 1.6.0 and D3, 2 runs (75 atoms): 650 to 739 s each on 16 vCPUs (Intel Xeon).", "r²SCAN+rVV10 first steps from several poses in the DFT code, 4 runs (75 atoms): 308 to 1,068 s each on 8 vCPUs (AMD EPYC).", "r²SCAN+rVV10 relaxation, 6 runs (75 atoms): 597 to 887 s each on 8 vCPUs (AMD EPYC, Intel Xeon).", "r²SCAN+rVV10 single point, 3 runs (75 atoms): 201 to 594 s each on 16 vCPUs (AMD EPYC, Intel Xeon).", "rev-vdW-DF2 relaxation (75 atoms): 964 s on 8 vCPUs (AMD EPYC).", "rev-vdW-DF2 single point (75 atoms): 102 s on 16 vCPUs (Intel Xeon).", "vdW-DF2 relaxation (75 atoms): 1,403 s on 8 vCPUs (AMD EPYC).", "vdW-DF2 single point (75 atoms): 120 s on 16 vCPUs (AMD EPYC)."]}